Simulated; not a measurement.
{"formula": "C14H18N4O4", "space_group": "P2_1/c", "property": "relaxed structure and formation energy", "method": {"name": "r²SCAN+rVV10", "program": "dft", "known_error": "On molecular and organic crystals with hydrogen in our tests, none with a Hubbard U, it put 14 formation energies 0.1 eV per atom below their measured enthalpies, and made volumes 5% too small, on average. Its competing phases and elements may have used any of our builds. Put on one zero, their energies agreed within 0.13 meV per atom in nine of ten, but about one magnetic run in fifty ended in another state."}, "notes": ["The hull is built from a list of measured and predicted phases of these elements, in the same method. Most of those were relaxed by a learned potential and then loosely by DFT, which in a few left the potential's cell as it was.", "The formation energy leaves out zero-point energy, which matters with so much hydrogen, and in our tests those of compounds rich in N–H bonds lay 0.06 to 0.19 eV per atom below their measured enthalpies.", "The cohesive energy is relative to free atoms, and not to free molecules.", "An organic compound can lie far above the hull and still keep, since its bonds change only over high barriers.", "The groups are judged by their atoms' distances, and leave out bonds to metals.", "A label such as C1 counts that element's sites, in the structure's order.", "The formation energy is relative to graphite, H₂ molecules, O₂ molecules and N₂ molecules.", "Our list of phases has no other structure of this formula, so none was compared.", "In a crystal of molecules, the gap in r²SCAN+rVV10 was typically 35 to 45% narrower than by G₀W₀ in our tests."], "values": {"formation_energy_eV_per_atom": -0.296, "energy_above_hull_meV_per_atom": 159, "cohesive_energy_eV_per_atom": 4.81, "band_gap_eV": 3.84, "gap_is_direct": false, "least_direct_gap_eV": 3.86, "density_g_per_cm3": 1.52, "volume_Å3_per_atom": 8.36, "magnetic_order": "none", "covalent_groups_of_non_metals_per_formula_unit": {"C6H4NO2": 2, "C2H10N2": 1}, "dimensions_of_bonding": 0, "is_polar": false, "nearest_neighbours_Å": {"H–N": 1.03, "C–H": 1.08, "C–O": 1.26, "C–N": 1.33, "C–C": 1.39}, "neighbours": {"C1 and C6": "1 H at 1.09 Å, 1 N at 1.33 to 1.34 Å and 1 C at 1.39 to 1.40 Å (N–C–C 123 to 124°)", "C2 and C4": "1 H at 1.08 Å and 2 C at 1.39 Å (C–C–C 119°)", "C3": "3 C (1 at 1.39, 1 at 1.40 and 1 at 1.51 Å)", "C5": "2 O at 1.26 Å (124° apart) and 1 C at 1.51 Å", "C7": "2 H at 1.09 Å (109° apart), 1 N at 1.48 Å and 1 C at 1.51 Å (N–C–C 110°)", "H1, H3, H4, H6, H7 and H8": "1 C at 1.08 to 1.09 Å", "H2 and H9": "1 N at 1.05 Å, facing 1 O at 1.66 to 1.68 Å (N–H···O 160 to 165°)", "H5": "1 N at 1.03 Å, facing 1 N at 2.10 Å (N–H···N 135°)", "O1 and O2": "1 C at 1.26 Å", "N1": "2 C at 1.33 and 1.34 Å (117° apart)", "N2": "3 H (1 at 1.03 and 2 at 1.05 Å) and 1 C at 1.48 Å"}, "lowest_mixture_of_other_formulas": [{"formula": "NH3·H2O", "space_group": "Pbca", "share_of_atoms": 0.525, "formation_energy_eV_per_atom": -0.675}, {"formula": "C", "share_of_atoms": 0.338}, {"formula": "NH4CH2O2N", "space_group": "Ibam", "share_of_atoms": 0.138, "formation_energy_eV_per_atom": -0.731, "structure_is_from": "the Materials Project"}], "energy_above_that_mixture_meV_per_atom": 159}, "structure": {"cell": {"a": 6.249, "b": 16.688, "c": 6.55, "beta": 101.67}, "sites": [["C", "4e", 0.0234, 0.1377, 0.2372], ["C", "4e", 0.0986, 0.2221, 0.7359], ["C", "4e", 0.125, 0.7083, 0.8198], ["C", "4e", 0.1743, 0.1997, 0.265], ["C", "4e", 0.2213, 0.6254, 0.8506], ["C", "4e", 0.2626, 0.725, 0.3459], ["C", "4e", 0.3907, 0.0205, 0.9648], ["H", "4e", 0.0769, 0.0758, 0.2626], ["H", "4e", 0.1646, 0.0377, 0.6915], ["H", "4e", 0.2125, 0.1724, 0.7553], ["H", "4e", 0.2661, 0.507, 0.5374], ["H", "4e", 0.3134, 0.5463, 0.1966], ["H", "4e", 0.3464, 0.1861, 0.3162], ["H", "4e", 0.4043, 0.084, 1.005], ["H", "4e", 0.4377, 0.7344, 0.3909], ["H", "4e", 0.4294, 0.0453, 0.6619], ["O", "4e", 0.0952, 0.5659, 0.8207], ["O", "4e", 0.4263, 0.6209, 0.9067], ["N", "4e", 0.1928, 0.6496, 0.3178], ["N", "4e", 0.3214, 0.0134, 0.7362]], "relaxed_in": "r²SCAN+rVV10", "before_relaxation": {"source": "a measured one from the Crystallography Open Database", "space_group": "P2_1/c", "cell": {"a": 6.295, "b": 16.835, "c": 6.829, "beta": 102.03}, "sites": [["C", "4e", 0.0222, 0.141, 0.2389], ["C", "4e", 0.0997, 0.2214, 0.7397], ["C", "4e", 0.1214, 0.7065, 0.8166], ["C", "4e", 0.1726, 0.2012, 0.268], ["C", "4e", 0.2143, 0.6237, 0.8475], ["C", "4e", 0.2585, 0.728, 0.3423], ["C", "4e", 0.392, 0.02, 0.9615], ["H", "4e", 0.0727, 0.089, 0.2577], ["H", "4e", 0.1943, 0.0313, 0.6984], ["H", "4e", 0.1982, 0.1795, 0.7584], ["H", "4e", 0.2818, 0.5041, 0.5227], ["H", "4e", 0.3188, 0.5397, 0.2074], ["H", "4e", 0.3202, 0.1902, 0.3058], ["H", "4e", 0.4023, 0.0758, 0.9975], ["H", "4e", 0.4069, 0.7372, 0.3816], ["H", "4e", 0.4187, 0.0405, 0.6818], ["O", "4e", 0.0882, 0.5658, 0.8189], ["O", "4e", 0.4172, 0.618, 0.9019], ["N", "4e", 0.1923, 0.6524, 0.3146], ["N", "4e", 0.3293, 0.012, 0.7417]]}}, "measured": ["Measured at 298 K: a = 6.295 Å, b = 16.835 Å, c = 6.829 Å and β = 102.03° (Zhao and Feng, Acta Crystallographica E, 2011; COD 2230588). The relaxed volume is 5.5% smaller. In the measured cell, the relaxed fractional coordinates put every atom but H within 0.08 Å of its measured place, and every H within 0.23 Å. A measured place of H is often rough, above all where it was found with X-rays, which hardly see H and put it too near the atom that it is bonded to."], "notes_on_the_results": {"notes": ["DFT reaches this structure both by itself and after a learned potential has taken the relaxation's first steps. No distortion of lower symmetry was looked for, except any that an order of spins or orbitals brings, so the crystal may be unstable against one.", "Its volume ends 5% smaller than in the measured structure from which it began. The calculation leaves out thermal and zero-point expansion.", "The strongest bonds, judged by their lengths, form separate C₂H₁₀N₂ and C₆H₄O₂N groups, and the shortest contact between those is H–O at 1.66 Å. Between atoms other than H it is O–N at 2.68 Å.", "No moments survive from a start with parallel spins.", "The band gap is indirect, from a point near k = (0.38, 0, 0.38) to a point near k = (0.5, 0, −0.17). At their nearest, the two edges' k-points lie 0.22 Å⁻¹ apart. The least direct gap lies at a point near k = (0.44, 0, 0.19). Here k is in the reciprocal axes of the conventional cell."]}, "run_times": {"relaxation_and_ground_state": ["The learned potential PET-MAD, first guess at the structure, which DFT may not use (80 atoms): 54 s on 4 vCPUs (AMD EPYC).", "r²SCAN+rVV10 single point, 2 runs (80 atoms, 16 k-points, spin-polarised): 14 to 17 s each on 16 vCPUs (AMD EPYC).", "r²SCAN+rVV10 relaxation, 5 runs (80 atoms): from 11 s (16 k-points, 2 steps) to 57 s (16 k-points, 15 steps) on 16 vCPUs, summing to 3.0 min.", "r²SCAN+rVV10 single point with band energies, 3 runs (80 atoms, 16 k-points): from 26 s (bands at 17 k-points) to 57 s (bands at 20 k-points) on 16 vCPUs (Intel Xeon), summing to 1.9 min.", "Together these used 91 vCPU-minutes."]}}